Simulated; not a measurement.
{"formula": "Ag3AsSe4", "space_group": "P-43m", "property": "band gap", "method": {"name": "HSE06, without phonons or spin–orbit coupling", "program": "dft", "known_error": "In our tests HSE06 closed several narrow gaps, of up to 0.3 eV, and an optical one of 0.75 eV. A zero can also be false where the real crystal has a lower symmetry."}, "notes": ["The calculation keeps the crystal's symmetry, so it could miss a gap that needs orbitals or charges to order, or atoms to pair."], "structure": {"cell": {"a": 5.901}, "sites": [["Ag", "3c", 0, 0.5, 0.5], ["As", "1a", 0, 0, 0], ["Se", "4e", 0.2333, 0.2333, 0.2333]], "relaxed_in": "r²SCAN+rVV10", "starting_structure": "a calculated one from the Alexandria database"}, "values": {"band_gap_eV": 0.0}, "ground_state": {"method": "r²SCAN+rVV10", "program": "dft", "energy_above_hull_meV_per_atom": 92, "band_gap_eV": 0.0, "magnetic_order": "none"}, "notes_on_the_results": {"notes": ["The remaining notes are on the crystal's structure and ground state.", "Another structure of this formula, one built by analogy with a form of Ag₃PSe₄, in space group Pmn2_1, lies 53 meV per atom below the crystal."]}, "run_times": {"this_property": ["HSE06 single point with band energies (8 atoms, 5×5×5 k-mesh, bands at 5 k-points): 63 s on 16 vCPUs (AMD EPYC).", "HSE06 single point (8 atoms, 5×5×5 k-mesh): 30 s on 16 vCPUs (AMD EPYC).", "Together these used 25 vCPU-minutes."]}}